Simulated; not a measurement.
{"film": "amorphous InGaZnO₄ (cooled at 3 K/ps)", "defect": "an oxygen vacancy", "series": "Oxygen vacancies in amorphous InGaZnO₄ (cooled at 3 K/ps), from site to site", "method": "Plane-wave PAW DFT in our DFT code, at the one k-point (¼, ¼, ¼) and at the film's own fixed lattice. r²SCAN found the structures, with the middle of a smooth cutoff at 330 eV in the searches and then at 540 eV. HSE06, DD-PBE0 and HISS are single points at those structures, at 510 eV. DD-PBE0 has 1/ε∞ = 0.275 of exact exchange, by the film's calculated ε∞, and HISS is a double range-separated hybrid. An even number of electrons was relaxed without spin, and then tested for a lower magnetic state in r²SCAN, but in the hybrids only at saddles with a narrow gap. \"HSE06, relaxed\" is no single point, but has each structure converged again in HSE06. At each charge DFT relaxed starting structures about the site, and for a full shell that stayed there a learned potential proposed more. The lowest form at the site was taken, which needn't be the lowest in the cell. Where hops were searched, it then settled, step by step, into any lower minimum that it reaches with its electrons kept, either over less than 0.2 eV or, if that minimum is no hop away, by a way no higher than its lowest hop. Values are for the settled form unless they say otherwise. A vacancy lies at that O site of the perfect film which is left over when all O are matched to those by the least movement, so it can move while trapped electrons stay on some of the same metals. An ionised one often settles at another site, and its main level then includes that move. Annealing, which wasn't done, would let an ionised one find lower sites and the glass close up further about it, and so raise its levels. A formation energy has the Fermi level at the conduction edge, counts O from ½O₂ and H from ½H₂ at rest, and has Kumagai and Oba's correction for a charge's images. A level (q/q′) is the Fermi level at which those charges tie. Levels are counted from the same method's conduction edge in the perfect cell, with its atoms at rest, so a negative one is in the gap and a positive one in the band. That edge is at Γ, from a 2×2×2 mesh. Electrons that spread over more than a quarter of the atoms are the band's, and give no value. Atoms' shares and charges, lengths and harmonic wavenumbers are r²SCAN's. A free energy adds the ideal gas and three modes for each atom that comes or goes, and no other change in the film's vibrations or edges. To see whether the glass itself had relaxed, each full shell's form was undone, with any missing O put back in the best of up to 25 holes. A form one hop away wasn't, and may include such a gain. It's the end of one of the lowest few hops, and others may end lower. In, Ga and Zn count as bonded to O within 2.65, 2.35 and 2.5 Å, and to H within 2.45, 2.2 and 2.25. A bond to O is broken or made if it passes that by 0.15 Å on both sides. Coordinates are in Å from the O, the vacant site, the H or the middle of two H.", "film's_making": "The film is modelled by 8 cubic, periodic and stoichiometric cells of 168 atoms, with no surface and no hydrogen of their own. A learned potential cooled each from a melt, at 3 K/ps from 1,900 to 700 K, at no pressure. r²SCAN relaxed the cells to zero pressure, though a cube keeps a shear stress of about 1 GPa, and aged them: it put a vacancy (neutral, and +2) or a proton at each O, or a hydride beside each metal atom, relaxed, undid that and relaxed again, and kept any form that was over 0.04 eV lower with no O–O or metal–metal bond. A wider search can still find lower ones. A sputtered or ALD film isn't made so, and its structure may differ.", "known_errors": "At 34 sites r²SCAN's search was repeated with twice the effort and another seed. Of their 60 forms, 49 kept their energy within 0.05 eV. Seven came out lower, by up to 0.4 eV (about 30% of r²SCAN's gap), and four higher, by up to 0.75. Forms in five compositions were relaxed again in cells eight times as large, in r²SCAN at the lower cutoff and with no new search. Some bare vacancies then gave their electrons to the band, and fell by 0.4 to 1.5 eV (30% of r²SCAN's gap or more), so the small cell can hold forms that a film wouldn't. They were all three neutral ones whose filled level lay within 0.3 eV of the conduction edge, three of 13 from there to 0.7, and seven of nine at +1 within 0.6, but none of 13 deeper forms. With electrons kept at the defect, 39 levels moved by 0.05 eV (root mean square; 4% of that gap), and 81 formation energies by 0.06, but 20 others, in which more than five atoms move over 0.5 Å, by 0.18 (15%). At the same structures, 16 r²SCAN levels differed in VASP by 0.04 eV, and 40 formation energies by 0.07 (root mean squares; 3 and 5% of the gap). From each method's conduction edge, 29 levels lay on average 0.57 eV higher in r²SCAN than in the RPA with G₀W₀'s edge, and 0.40 higher in HSE06 (19 and 14% of G₀W₀'s gap). DD-PBE0's and HISS's differed from the RPA's by 2 and 5% of it (root mean squares), though their gaps are 17% wider. Where the ionised vacancy barely stays at its site, how far it settles depends on the search. ", "lab_check": "We found no measured thermodynamic level or formation energy of this defect in an amorphous film, so those and their trends with composition are unchecked. In crystalline ZnO, each method makes the vacancy deep, with no stable +1 charge, as is observed. Its filled level's depth there was 32% (1.0 eV) less than its absorption peak's energy in HSE06, which misses our bar of 0.8 eV, and 9 to 11% less in DD-PBE0 and HISS. With no bar set, 53 neutral vacancies' filled levels in amorphous InGaZnO₄ were compared with the mean optical depths of states in two sorts of transistor, which were put down to vacancies only by comparison with DFT. On average HSE06's were 17 and 31% too shallow, DD-PBE0's 36 and 13% too deep, and HISS's within 15%. HSE06's gap of amorphous InGaZnO₄ is 21% under measured ones, and DD-PBE0's and HISS's are 8 to 9% over.", "cell": {"atoms": "In24 Ga24 Zn24 O96", "side_Å": 12.88, "film's_density_g/cm³": 5.88}, "site": "cell 5, site 91 (InGaZn), an O that was chosen at random, apart from its cell's others", "that_O_in_the_perfect_film": {"its_metals_(and_how_many_O_each_has)": "Ga at 1.87 Å (4 O), Zn at 2.06 Å (4 O), In at 2.12 Å (5 O)", "Bader_charge_e": -1.29, "electron's_potential_energy_over_the_mean_at_O_eV": -0.02, "atoms_within_3.5_Å_xyz": "O 0.00 0.00 0.00; Ga -1.60 -0.92 0.32; Zn 0.61 0.91 1.74; In -0.07 1.93 -0.89; O -0.63 2.39 1.16; O -0.91 -2.57 0.73; Zn 0.91 -1.91 1.93; Ga 2.10 -1.53 -1.44; O -0.02 -0.41 2.99; O 0.46 -2.07 -2.21; O -2.24 1.82 -1.07; O -2.69 -0.11 1.61; O 2.38 0.19 -2.08; O 1.77 -2.77 -0.04; O -2.98 -1.16 -0.93; Zn -2.73 1.79 0.87; O 2.20 2.54 -0.79"}, "cell's_gap_eV": {"r²SCAN": 1.35, "HSE06": 2.49, "DD-PBE0": 3.43, "HISS": 3.4, "HSE06, relaxed": 2.57}, "calculated_static_permittivity_in_the_correction": 12.8, "charges": [{"charge": "+2", "starting_structures": "29, of which 5 went to another place or bonding", "film's_change": {"furthest_move": "In by 1.19 Å", "move_over_0.5_Å": "3 In, 1 Ga and 1 O", "bonds_broken": "4 In–O and 1 Zn–O", "bonds_made": "4 In–O and 1 Ga–O"}, "atoms_within_3.5_Å_xyz": "Zn 0.59 1.11 1.92; O -0.46 2.43 1.06; Zn 0.87 -1.91 1.90; O -1.01 -2.62 0.74; O -2.40 -0.09 1.66; O 0.12 -0.36 2.96; Ga 2.12 -1.59 -1.47; Ga -2.52 -1.58 0.60; O 0.47 -2.13 -2.21; O 2.36 0.15 -2.07; O 1.70 -2.69 0.04; In -0.49 3.05 -0.94; O -2.36 1.98 -0.99; O -2.93 -1.36 -1.17; Zn -2.95 1.57 0.86; Zn -2.73 0.27 -2.13", "formation_energy_eV": {"r²SCAN": 3.36, "HSE06": 3.59, "DD-PBE0": 4.42, "HISS": 4.54, "HSE06, relaxed": 3.66}, "of_which_the_images'_correction_in_r²SCAN_eV": 0.37, "a_lower_form_one_hop_away": {"hop": "the vacancy moves", "barrier_in_r²SCAN_eV": 1.06, "formation_energy_eV": {"r²SCAN": 2.66, "HSE06": 2.84, "DD-PBE0": 3.64, "HISS": 3.58, "HSE06, relaxed": 2.94}}}, {"charge": "+1", "starting_structures": "5, of which 2 gave electrons to the conduction band", "trapped_electrons": {"of_the_highest_filled_level": "In with 4 O has 18% (and gains 0.31 e), Zn with 3 O has 15% (and gains 0.20 e)", "closest_of_those_metals": "In–Zn at 2.81 Å, against 2.90 in the perfect film"}, "film's_change": {"furthest_move": "O by 1.63 Å", "move_over_0.5_Å": "1 O and 1 In", "bonds_broken": "1 Ga–O and 1 Zn–O", "bonds_made": "1 In–O and 1 Ga–O"}, "trapped_electrons'_Kohn–Sham_level_eV": {"r²SCAN": -0.3, "HSE06": -0.76, "DD-PBE0": -1.57, "HISS": -1.2, "HSE06, relaxed": -0.95}, "formation_energy_eV": {"r²SCAN": 3.61, "HSE06": 3.65, "DD-PBE0": 4.09, "HISS": 4.3, "HSE06, relaxed": 3.68}, "of_which_the_images'_correction_in_r²SCAN_eV": 0.11}, {"charge": "0", "starting_structures": "38, of which 7 gave electrons to the conduction band", "trapped_electrons": {"of_the_highest_filled_level": "In with 4 O has 19% (and gains 0.61 e), Zn with 3 O has 17% (and gains 0.37 e)", "closest_of_those_metals": "In–Zn at 2.58 Å, against 2.90 in the perfect film"}, "film's_change": {"furthest_move": "O by 1.46 Å", "move_over_0.5_Å": "1 O and 1 In", "bonds_broken": "1 In–O, 1 Ga–O and 2 Zn–O", "bonds_made": "1 In–O and 1 Ga–O"}, "atoms_within_3.5_Å_xyz": "In 0.59 1.21 -0.98; O -1.56 0.57 -0.77; Zn 0.65 1.01 1.59; Ga -1.89 -0.97 0.23; O -0.88 -2.43 0.67; Zn 0.87 -1.73 2.01; O -0.84 2.31 1.45; O -0.02 -0.23 2.97; O 2.10 0.10 -2.17; O 0.33 -2.07 -2.26; Ga 2.07 -1.66 -1.61; Zn -2.62 1.71 0.94; O -2.83 -0.25 1.68; O 1.78 -2.84 -0.20", "trapped_electrons'_Kohn–Sham_level_eV": {"r²SCAN": -0.21, "HSE06": -0.67, "DD-PBE0": -1.46, "HISS": -1.04, "HSE06, relaxed": -0.82}, "formation_energy_eV": {"r²SCAN": 3.63, "HSE06": 3.41, "DD-PBE0": 3.46, "HISS": 3.71, "HSE06, relaxed": 3.41}}], "level_(+2/0)_from_the_conduction_edge_eV": {"r²SCAN": 0.13, "HSE06": -0.09, "DD-PBE0": -0.48, "HISS": -0.41, "HSE06, relaxed": -0.12}, "that_level_with_the_lower_forms_one_hop_away_eV": {"r²SCAN": 0.48, "HSE06": 0.29, "DD-PBE0": -0.09, "HISS": 0.07, "HSE06, relaxed": 0.24}, "stable_charge_at_the_conduction_edge,_before_any_hop": {"r²SCAN": "+2", "HSE06": "0", "DD-PBE0": "0", "HISS": "0", "HSE06, relaxed": "0"}, "those_methods_agree_on_it": false, "levels_with_every_charge_at_the_chosen_site_eV": {"(+2/+1)": {"r²SCAN": 0.25, "HSE06": 0.05, "DD-PBE0": -0.33, "HISS": -0.23, "HSE06, relaxed": 0.02}, "(+1/0)": {"r²SCAN": 0.02, "HSE06": -0.23, "DD-PBE0": -0.63, "HISS": -0.59, "HSE06, relaxed": -0.27}}, "correlation_energy_U_there,_the_second_electron's_level_less_the_first's_eV": {"r²SCAN": -0.24, "HSE06": -0.29, "DD-PBE0": -0.3, "HISS": -0.36, "HSE06, relaxed": -0.29}, "notes": ["At charge +1, in r²SCAN, the highest filled level lies over the conduction edge or within 0.6 eV of it, so in a larger cell the band may take its electrons.", "At charge 0, in r²SCAN, the highest filled level lies over the conduction edge or within 0.3 eV of it, so in a larger cell the band may take its electrons.", "At charge 0, r²SCAN's search found a way under 0.2 eV high on which it gives electrons to the conduction band.", "In HSE06, HISS and relaxed HSE06, the other charge is the stable one after that hop."], "note_on_the_runs": "A run of rough relaxations has up to four, with the time of all and the steps of the longest.", "run_times": ["rough r²SCAN relaxations of a search, in our DFT code, 35 runs (167 to 168 atoms): 42 to 636 s each on 8 vCPUs (AMD EPYC, Intel Xeon).", "relaxations with a learned potential, and not DFT, 2 runs (167 atoms): 6 to 7 s each on one shared H100.", "r²SCAN relaxation and single point, in our DFT code, 4 runs (167 to 168 atoms): 209 to 477 s each on 8 vCPUs (AMD EPYC).", "single points in HSE06, DD-PBE0, HISS, with the search for lower states, in our DFT code, 4 runs (167 to 168 atoms): 37 to 167 s each on one H200.", "HSE06 relaxation and single point, in our DFT code, 4 runs (167 to 168 atoms): 19 to 65 s each on one H200.", "rough r²SCAN relaxations of a search, in our DFT code, 3 runs (167 atoms): 221 to 535 s each on 4 vCPUs (AMD EPYC, Intel Xeon).", "the molecule O₂ in each method, in our DFT code (2 atoms): 256 s on 8 vCPUs (AMD EPYC).", "r²SCAN force constants by finite differences, in our DFT code (168 atoms): 184 s on 8 vCPUs (AMD EPYC).", "single points in r²SCAN, HSE06, DD-PBE0, HISS, with the search for lower states, in our DFT code (168 atoms): 118 s on one H200.", "single points in HSE06, with the search for lower states, in our DFT code (168 atoms): 39 s on one H200."]}